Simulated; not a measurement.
{"material": "amorphous As₄₅Se₅₅", "family": "selector and phase-change alloys", "design": {"base": "As", "second": "Se", "second_percent": 55, "third": null, "third_percent": 0, "fourth": null, "fourth_percent": 0}, "nominal_atomic_percent": {"As": 45.0, "Se": 55.0}, "method": "One cell of this glass, which learned potentials quenched from the melt and DFT then relaxed. One cell's values scatter about the glass's. The melts were cooled under a load, which was chosen to bring six trial glasses near their measured densities. So fast a quench leaves more disorder than a real glass has, and the composition may really crystallise or unmix. VASP then calculated the cells in r²SCAN+rVV10 at one k-point, without spin. A cell counts as relaxed if no force is over 0.15 eV/Å. A learned potential proposes how the ions follow a strain or a field, and directions in which it slides are pinned. That can leave one cell's modulus a fifth too high. The moduli are Voigt's averages, an upper bound. Neighbours are counted within 0.4 Å of the sum of their covalent radii but not across four-membered rings, and their means are over the atoms. The mean bond length averages each kind of bond's median. The formation energy is from the elements' crystals and molecules, whose runs had their own cutoff and k-meshes, with no correction. The electrons' responses are plain r²SCAN's. The spectrum is of independent electrons on a finer mesh, with the empty bands raised by HSE06's shift. Tauc's line is fitted where α is 100,000 to 400,000 per cm. The index is at 1550 nm, from that spectrum alone. The index leaves out the defects' absorption, below the Tauc gap or under 0.25 eV in r²SCAN. A nearly gapless cell's index can be a fifth from the others'.", "check_against_measurements": {"summary": "Against measurements on chalcogenide films and glasses, this method's mean error, and its root-mean-square error in a change, were: density 3% low and 4% (32 cases, and 1 with no value); Young's modulus 14% low and 20% (32 cases); index 7% high and 11% (18 cases); dielectric constant κ 4% high and 24% (8 cases, and 2 with no value); Tauc gap 22% low and 29% (27 cases). Over amorphous materials of all sorts, they were 1% high and 2% for 50 bond lengths, and 1% high and 13% for 53 coordination numbers. Between like materials the Tauc gap did no better than predicting no change. There were too few cases to judge dielectric constant κ. No formation energy or thermal conductivity was compared.", "properties": {"density": {"bar": "met", "least_change_taken_as_resolved": "10%"}, "Young's modulus": {"bar": "missed, with an error in a change of 20%, against a bar of 13% and 44% for predicting no change", "least_change_taken_as_resolved": "22%"}, "refractive index": {"bar": "missed, with an error in a change of 11%, against a bar of 3.5% and 22% for predicting no change", "least_change_taken_as_resolved": "13%"}, "mean bond length": {"bar": "missed, with an error in a change of 2.7% among films, against a bar of 2% and 22% for predicting no change", "least_change_taken_as_resolved": "4%"}, "mean coordination number": {"bar": "missed, with an error in a change of 13% (15% among films), against a bar of 10% and 69% for predicting no change", "least_change_taken_as_resolved": "17%"}}, "failed": {"Tauc gap, between like materials": "an error in a change of 29%, against a bar of 9% and 24% for predicting no change"}}, "atoms_in_the_cell": {"As": 46, "Se": 56}, "density_g_per_cm3": 4.449, "youngs_modulus_gpa": 16.568, "mean_coordination": 2.451, "mean_bond_length_angstrom": 2.438, "formation_energy_ev_per_atom": -0.031, "static_dielectric_constant": 10.64, "refractive_index": 2.907, "tauc_gap_ev": 1.504, "bulk_modulus_gpa": 15.026, "shear_modulus_gpa": 6.294, "electronic_dielectric_constant": 8.078, "hse06_gap_between_levels_at_gamma_ev": 1.634, "failures": [], "structure_from_the_learned_potential": {"cubic_cell_side_angstrom": 14.312, "positions_angstrom": {"As": [[8.549, 11.015, 4.145], [9.012, 10.673, 11.133], [6.835, 13.861, 2.474], [7.194, 7.38, 0.621], [2.922, 1.219, 12.117], [3.498, 10.303, 9.651], [10.908, 4.592, 3.052], [11.86, 13.859, 9.921], [13.565, 1.685, 5.846], [5.936, 11.941, 6.454], [8.847, 7.676, 7.066], [13.935, 6.331, 1.289], [5.418, 4.022, 11.762], [13.114, 13.303, 14.072], [5.97, 2.436, 4.197], [10.254, 7.862, 3.834], [5.402, 13.38, 9.793], [7.278, 5.741, 6.802], [0.036, 2.618, 8.03], [2.687, 7.337, 1.685], [13.171, 12.67, 6.1], [10.099, 12.535, 12.353], [10.393, 0.524, 6.927], [4.617, 5.736, 13.495], [5.484, 8.207, 6.127], [10.677, 1.657, 1.778], [13.6, 8.425, 2.581], [7.125, 2.321, 7.811], [11.357, 7.974, 10.997], [9.975, 6.217, 9.852], [1.234, 11.108, 9.019], [7.558, 1.946, 13.859], [5.25, 6.849, 3.965], [1.412, 11.061, 0.893], [5.022, 11.944, 0.128], [0.343, 3.867, 12.727], [3.56, 1.308, 1.631], [1.798, 4.181, 5.8], [0.793, 14.112, 2.928], [4.894, 7.235, 9.501], [1.28, 10.358, 6.679], [8.265, 12.769, 13.996], [13.886, 5.711, 11.209], [9.084, 11.889, 7.953], [2.137, 8.945, 11.261], [12.487, 2.814, 11.965]], "Se": [[1.203, 1.482, 1.193], [12.259, 6.572, 12.752], [4.506, 1.3, 10.288], [4.457, 10.277, 5.466], [5.88, 11.68, 2.403], [5.258, 2.975, 6.43], [1.928, 3.16, 11.065], [5.748, 7.791, 13.008], [5.349, 0.087, 4.294], [3.691, 7.179, 7.367], [9.0, 13.269, 3.445], [0.917, 12.437, 13.269], [1.104, 7.599, 14.156], [11.259, 2.401, 5.694], [6.958, 10.653, 8.24], [1.534, 5.302, 2.307], [12.395, 4.227, 9.978], [8.182, 7.829, 9.359], [2.564, 12.559, 2.38], [6.238, 5.205, 0.947], [1.546, 8.729, 3.348], [12.227, 3.508, 1.356], [0.068, 3.337, 4.333], [8.809, 4.015, 7.327], [0.368, 8.936, 9.623], [13.165, 12.894, 2.162], [10.947, 6.639, 7.669], [10.381, 1.346, 9.204], [9.911, 1.305, 13.818], [13.639, 13.763, 8.25], [11.72, 11.357, 13.66], [2.991, 6.7, 10.868], [3.479, 10.064, 0.081], [6.919, 10.802, 13.445], [10.223, 10.004, 2.699], [7.285, 5.59, 4.382], [0.281, 4.947, 7.526], [4.239, 13.188, 7.679], [13.506, 0.791, 11.201], [10.635, 10.63, 9.318], [5.695, 4.96, 9.559], [8.983, 3.166, 2.588], [4.2, 2.438, 13.865], [12.554, 7.42, 4.504], [10.267, 6.577, 1.791], [13.171, 10.307, 6.602], [3.925, 3.221, 3.13], [6.986, 14.249, 12.586], [7.77, 3.612, 12.105], [3.968, 12.059, 11.216], [1.234, 12.604, 5.717], [9.64, 8.752, 12.473], [2.231, 2.166, 7.069], [8.045, 0.624, 6.335], [10.133, 10.982, 5.992], [6.227, 8.551, 2.582]]}}, "structure_relaxed_by_dft": {"cubic_cell_side_angstrom": 14.32, "positions_angstrom": {"As": [[8.588, 11.082, 4.115], [9.046, 10.664, 11.101], [6.805, 13.903, 2.495], [7.086, 7.335, 0.529], [2.954, 1.233, 12.276], [3.641, 10.236, 9.73], [10.665, 4.685, 3.051], [11.859, 13.98, 9.945], [13.576, 1.602, 5.788], [6.012, 11.963, 6.518], [8.999, 7.692, 7.117], [13.937, 6.287, 1.226], [5.523, 4.009, 11.763], [13.095, 13.337, 14.076], [5.97, 2.404, 4.327], [10.081, 7.918, 3.716], [5.276, 13.344, 9.953], [7.336, 5.815, 6.839], [0.013, 2.555, 8.017], [2.63, 7.391, 1.762], [13.18, 12.546, 6.186], [10.087, 12.568, 12.333], [10.406, 0.533, 6.912], [4.48, 5.784, 13.263], [5.54, 8.262, 6.072], [10.632, 1.621, 1.877], [13.468, 8.402, 2.533], [7.235, 2.352, 7.855], [11.402, 7.936, 11.122], [10.093, 6.144, 9.924], [1.441, 11.025, 8.89], [7.667, 2.016, 13.899], [5.257, 6.922, 3.915], [1.388, 11.109, 0.877], [4.966, 11.997, 0.118], [0.278, 3.829, 12.908], [3.595, 1.325, 1.677], [1.881, 4.006, 5.796], [0.817, 14.137, 2.905], [4.981, 7.144, 9.405], [1.383, 10.277, 6.536], [8.187, 12.819, 13.903], [14.024, 5.842, 11.493], [9.139, 11.825, 7.907], [2.212, 8.872, 11.273], [12.413, 2.95, 11.92]], "Se": [[1.252, 1.484, 1.139], [12.208, 6.529, 12.941], [4.333, 1.239, 10.272], [4.502, 10.332, 5.453], [5.983, 11.665, 2.314], [5.252, 2.879, 6.578], [1.897, 3.158, 11.238], [5.696, 7.812, 12.87], [5.345, 0.033, 4.339], [3.769, 7.154, 7.286], [9.005, 13.352, 3.44], [0.895, 12.49, 13.263], [1.1, 7.634, 14.168], [11.258, 2.327, 5.578], [7.021, 10.618, 8.262], [1.53, 5.337, 2.325], [12.674, 4.479, 9.984], [8.248, 7.739, 9.404], [2.596, 12.574, 2.355], [5.892, 5.322, 0.958], [1.358, 8.766, 3.376], [12.166, 3.512, 1.57], [0.052, 3.313, 4.334], [8.858, 4.056, 7.207], [0.386, 8.982, 9.686], [13.215, 12.894, 2.151], [11.083, 6.622, 7.759], [10.427, 1.479, 9.153], [9.994, 1.267, 13.879], [13.654, 13.742, 8.319], [11.689, 11.397, 13.67], [3.041, 6.637, 10.743], [3.471, 10.109, 0.089], [6.778, 10.955, 13.194], [10.189, 10.066, 2.609], [7.148, 5.481, 4.413], [0.431, 4.878, 7.524], [4.264, 13.118, 7.75], [13.498, 0.957, 11.206], [10.686, 10.579, 9.302], [5.647, 4.798, 9.497], [8.862, 3.126, 2.502], [4.329, 2.451, 13.943], [12.355, 7.411, 4.429], [10.105, 6.601, 1.679], [13.271, 10.2, 6.702], [3.936, 3.206, 3.214], [7.109, 0.113, 12.452], [7.879, 3.801, 12.263], [3.687, 12.102, 11.274], [1.224, 12.593, 5.741], [9.632, 8.772, 12.498], [2.172, 1.952, 7.041], [8.06, 0.669, 6.318], [10.187, 10.897, 5.933], [6.382, 8.573, 2.572]]}}, "run_times": ["melt and quench on a learned NEP in LAMMPS, and an anneal on PET-MAD-S 1.6, 6 runs (98 to 102 atoms): 1,092 to 1,535 s each on 4 vCPUs (AMD EPYC).", "r²SCAN+rVV10 relaxation in VASP, 6 runs (98 to 102 atoms): 554 to 2,174 s each on 16 vCPUs (AMD EPYC, Intel Xeon).", "r²SCAN response to a field in VASP, 4 runs (98 to 102 atoms): 1,520 to 2,463 s each on 16 vCPUs (AMD EPYC).", "r²SCAN+rVV10 force constants in VASP, 4 runs (98 to 102 atoms): 531 to 682 s each on 16 vCPUs (AMD EPYC).", "r²SCAN+rVV10 elastic constants in VASP, 6 runs (98 to 102 atoms): 700 to 1,324 s each on 16 vCPUs (AMD EPYC, Intel Xeon).", "HSE06 levels in VASP, 4 runs (98 to 102 atoms): 207 to 293 s each on 16 vCPUs (AMD EPYC, Intel Xeon).", "r²SCAN optical spectrum in VASP, 4 runs (98 to 102 atoms): 321 to 637 s each on 16 vCPUs (AMD EPYC)."]}